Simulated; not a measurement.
{"formula": "Sr4SbAsI2", "space_group": "P2/m", "property": "Mössbauer parameters", "of": {"nucleus": "121Sb"}, "method": {"name": "r²SCAN+rVV10", "program": "dft", "known_error": "In our tests its isomer shifts missed 16 measured ones by 0.5 mm/s on average, and its quadrupole couplings missed 83 measured ones of various elements, three of them Sb's, by 10% in the median."}, "notes": ["The parameters are for atoms at rest. Velocities are for the γ ray of 37.13 keV. The coupling is eQVzz, for the ground level's tabulated quadrupole moment Q of −543 mb (Stone, IAEA, INDC(NDS)-0833, 2021).", "The isomer shift is against InSb, from the density at the nucleus by a straight line that is fitted to the measured shifts of 16 sites. In our tests that line put InSb itself at +0.47 mm/s, and not at zero. How well it ranks similar crystals hasn't been tested.", "Spin–orbit coupling is left out, which can move the gradients at and beside Sb and I. In our tests it moved some heavy elements' by next to nothing, and Bi's in Bi₂Se₃ by over half.", "The remaining notes are on the crystal's structure and ground state.", "The gap in r²SCAN+rVV10 is typically 20 to 30% too narrow, by our tests."], "values": {"sites": {"Sb": {"isomer_shift_mm_per_s": 1.55, "quadrupole_coupling_mm_per_s": -2.33, "Vzz_1e21_V_per_m2": 5.31, "asymmetry": 0.58, "Vzz_axis": "at 57° to its shortest bond (to Sr)"}}}, "structure": {"cell": {"a": 8.167, "b": 4.705, "c": 8.244, "beta": 109.28}, "sites": [["Sr", "2m", 0.2744, 0, 0.796], ["Sr", "2n", 0.2466, 0.5, 0.208], ["Sb", "1a", 0, 0, 0], ["As", "1e", 0.5, 0.5, 0], ["I", "1f", 0, 0.5, 0.5], ["I", "1g", 0.5, 0, 0.5]], "relaxed_in": "r²SCAN+rVV10", "starting_structure": "a calculated one from the Alexandria database"}, "ground_state": {"method": "r²SCAN+rVV10", "program": "dft", "energy_above_hull_meV_per_atom": 13, "magnetic_order": "none"}, "notes_on_the_results": {"notes": ["By Löwdin's projections, Sb's valence shell holds 1.45 s and 4.12 p electrons, of which the p orbital along the axis of Vzz holds 1.38 electrons, and the two across it 1.37 each on average. These counts move charge from anions to cations, so they compare only between sites with like neighbours, and to about 0.03 electron. In our tests an imbalance of under 0.2 electron followed the gradient poorly. In a few test crystals an s electron was worth about −19 mm/s of shift, and a p electron +1."]}, "run_times": {"this_property": ["r²SCAN+rVV10 single point with electric field gradients (8 atoms, 120 k-points): 28 s on 4 vCPUs (Intel Xeon).", "r²SCAN+rVV10 single point (8 atoms, 120 k-points): 42 s on 4 vCPUs (Intel Xeon).", "Together these used 4.7 vCPU-minutes."]}}